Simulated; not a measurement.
{"formula": "SrZnAs2O7", "space_group": "P2_1/c", "property": "effective masses", "method": {"name": "r²SCAN without spin–orbit coupling or phonons, as the bare bands' conductivity masses, averaged over each edge's carriers at 300 K", "program": "The DFT code and BoltzTraP2 26.3.1", "known_error": "We have no test on bands as narrow as its holes', whose masses depend strongly on the functional, and whose real carriers often hop as small polarons, while in our tests the electrons' masses of 12 semiconductors were 8% off HSE06's."}, "notes": ["A carrier's mass is the harmonic mean over directions.", "The distance to the next band is the least at one k-point, among the states within 0.1 eV of the edge.", "A density-of-states mass gives the effective density of states at 300 K, and can lie under the conductivity mass where a band isn't parabolic.", "The remaining notes are on the crystal's structure and ground state.", "The gap in r²SCAN is typically 20 to 30% too narrow, by our tests."], "caution": "Some of these results are doubtful; see the notes after them.", "values": {"electron_mass_mₑ": 0.45, "electron_masses_by_direction_mₑ": {"at 32° from [101]": 0.43, "along b": 0.45, "at 18° from [10−1]": 0.47}, "electron_density_of_states_mass_mₑ": 0.44, "effective_density_of_conduction_states_at_300_K_per_cm3": 7.4e+18, "conduction_bottom_at": "Γ", "distance_to_the_next_conduction_band_eV": 0.81, "hole_mass_mₑ": 14, "hole_masses_by_direction_mₑ": {"at 3° from [10−1]": 11, "along b": 12, "at 21° from the normal to the bc plane": 25}, "hole_density_of_states_mass_mₑ": 10, "effective_density_of_valence_states_at_300_K_per_cm3": 8.1e+20, "valence_top_at": "Γ", "distance_to_the_next_valence_band_eV": 0.0}, "structure": {"cell": {"a": 5.528, "b": 8.341, "c": 14.142, "beta": 111.89}, "sites": [["Sr", "4e", 0.0098, 0.17, 0.2185], ["Zn", "4e", 0.2719, 0.6437, 0.6099], ["As", "4e", 0.3417, 0.1941, 0.0142], ["As", "4e", 0.4166, 0.0233, 0.6616], ["O", "4e", 0.0979, 0.1725, 0.9009], ["O", "4e", 0.1737, 0.0463, 0.7023], ["O", "4e", 0.279, 0.0984, 0.1076], ["O", "4e", 0.3086, 0.6178, 0.7661], ["O", "4e", 0.3172, 0.1005, 0.5376], ["O", "4e", 0.3516, 0.6551, 0.4757], ["O", "4e", 0.4984, 0.1669, 0.3472]], "relaxed_in": "r²SCAN", "starting_structure": "a calculated one from the Materials Cloud three-dimensional crystals database, as copied in the data set Massive Atomic Diversity"}, "ground_state": {"method": "r²SCAN", "program": "dft", "energy_above_hull_meV_per_atom": 0, "magnetic_order": "none"}, "notes_on_the_results": {"notes": ["A check of the slopes at some points suggests that the interpolation makes the holes about 8% too heavy."]}, "run_times": {"this_property": ["r²SCAN single point with band energies, 6 runs (44 atoms, 16 k-points): from 18 s (bands at 12 k-points) to 2.1 min (bands at 320 k-points) on 16 vCPUs (AMD EPYC), summing to 6.8 min.", "BoltzTraP2, band interpolation and Boltzmann transport (44 atoms, 12 bands, 380 irreducible k-points): 19 s on 4 vCPUs (AMD EPYC).", "Together these used 1.8 vCPU-hours."]}}